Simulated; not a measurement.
{"material": "perovskite BaTiO₃ with 4 La for Ba and 4 Al for Ti in 8 formula units, with its cations in a quasi-random order, stress-free", "wanted": "its permittivity, soft modes and gap, as a capacitor's dielectric", "series": ["perovskite ATiO₃ with 4 La for A and 4 Al for Ti in 8 formula units, with its cations in a quasi-random order, stress-free: A changes", "perovskite BaTiO₃ with n times 1 La for Ba and 1 Al for Ti, with its cations in a quasi-random order, stress-free: the share changes", "perovskite BaTiO₃ with 4 M for Ba and 4 Al for Ti in 8 formula units, with its cations in a quasi-random order, stress-free: M changes", "perovskite BaTiO₃ with 4 La for Ba and 4 M for Ti in 8 formula units, with its cations in a quasi-random order, stress-free: M changes", "perovskite BaTiO₃ with 4 La for Ba in 8 formula units, made neutral, with its cations in a quasi-random order, stress-free: what makes it neutral changes"], "method": "Plane-wave PAW DFT in VASP 6.6.1 (a patched build, r10), at 0 K and without spin, in a neutral periodic cell, Ba₄La₄Ti₄Al₄O₂₄. It has a cutoff of 600 eV, mostly the GW potentials, a correction for Pulay stress, and 8 k-points, moved a quarter of a step off Γ. Its cations' order is the one in that cell whose pair correlations are nearest to a random alloy's. The learned potential PET-MAD searched for distortions from 34 shaken starts, and PBEsol relaxed its lowest minimum. As the cell repeats, its added La and Al atoms form an endless network of sites under 4 Å apart. Each functional relaxed the atoms and the lattice itself, and went on downhill wherever a vibration at Γ was unstable, alone or with a strain, whose stiffness was taken from the learned potential. So only distortions with this cell's period were tried. Force constants are by central differences: along all 117 directions in PBEsol, and along the soft and polar ones (16 in r²SCAN+rVV10 and 13 in the LDA) in the others, with PBEsol's between the rest. Optical permittivities and Born charges are by perturbation theory, which VASP doesn't have for meta-GGAs. So each permittivity that is labelled r²SCAN+rVV10 has that functional's structure and forces, but PBEsol's optical part and Born charges on that structure. For fields of 1 MV/cm, the atoms are relaxed at fixed strain under the field's forces on their zero-field Born charges, with the symmetry that the field leaves. Gaps are on a finer mesh through Γ. A hybrid's is for the r²SCAN+rVV10 structure, as PBEsol's gap there plus the hybrid's change from it on a coarse mesh. The dielectric-dependent hybrid is PBE0 with its share of exact exchange set to 1 over PBEsol's mean optical permittivity there.", "definitions": "Permittivities are relative and at fixed strain, for one domain with classical ions at 0 K, and have no part from moving walls, hopping defects or carriers. a, b and c are the conventional axes of the ideal perovskite structure, as this cell deforms them. Where it shears them, values along a, b and c are along the three perpendicular directions that lie nearest to them. A mean is a third of the trace. A numerical range is for every force constant being 0.1 eV/Å² stiffer or softer, and a permittivity is given as over a value where a direction that carries a dipole is too flat to resolve. The permittivity between two fields is the change in electric displacement over the change in field, each applied to the relaxed cell. An axis's soft mode is the lowest transverse vibration that gives at least a tenth of the ions' permittivity along it, or else the one that gives most. Where several give about a tenth, a slight change in the forces can change which that is. A negative frequency is an imaginary one. A polar distortion is one that allows a polarisation which the ions on their ideal sites wouldn't, and may be only a dopant's off-centring. Shifts are from the nearest ideal sites, less the anions' mean shift. Their polarisation has no part from the electrons, and includes that of the atoms that move around a dopant or vacancy, which isn't ferroelectricity. Space groups hold within 0.012 Å, and coordinations are Hoppe's effective ones. A cell's framework is the bonds of the cations on Ti's sites, up to 1.3 times each one's mean length. The cell counts as its phase while it keeps most of the ideal framework's bonds, gains few others, and keeps roughly its shape, so it may be tilted, distorted, or rebuilt around a dopant.", "known_errors": ["Against measurements, where the first method is judged by marks that were set beforehand. In these checks alone, a cell with any polar distortion counts as having a 1/ε of 0, since none of the measured crystals is ferroelectric.", "1/ε of titanates and KTaO₃ at room temperature, in r²SCAN+rVV10, PBEsol and the LDA: 5 values are off by a mean 46%, 61% and 32%, or with signs −43%, −61% and −12% (mark 20%). That misses. Scored again afterwards, with each polar cell's own permittivity: 5 values are off by a mean 36%, 42% and 32%, or with signs −33%, −41% and −12%.", "1/ε of rutile, titanates and BaZrO₃ under 50 K, in r²SCAN+rVV10, PBEsol and the LDA: 6 values are off by a mean 32%, 49% and 31%, or with signs −27%, −49% and −2.7% (mark 20%). That misses.", "1/ε between undoped oxides or their axes, in r²SCAN+rVV10, PBEsol and the LDA: 20 changes are off by 23%, 24% and 26% of their mean size (mark 50%); the sign is right in 20, 20 and 20 of 20 (mark 80%). That passes. Scored again afterwards, with each polar cell's own permittivity: 20 changes are off by 24%, 26% and 26% of their mean size; the sign is right in 20, 19 and 20 of 20.", "1/ε with doping or alloying, in rutile, perovskites and MgO, where Al in rutile has only a sign, in r²SCAN+rVV10, PBEsol and the LDA: 7 changes are off by 132%, 122% and 136% of their mean size (mark 50%); the sign is right in 8, 5 and 7 of 10 (mark 80%). That misses. Scored again afterwards, with each polar cell's own permittivity: 7 changes are off by 62%, 72% and 63% of their mean size; the sign is right in 8, 6 and 7 of 10.", "Whether a crystal, alloy or strained film is ferroelectric when cold, in r²SCAN+rVV10, PBEsol and the LDA: it's right in 17, 15 and 17 of 19 (mark 80%). That passes.", "SrTiO₃'s permittivity between ±1 MV/cm at room temperature, from a fit that is probably extrapolated, and which of two directions in rutile a field lowers more, in r²SCAN+rVV10, PBEsol and the LDA: 1 value is off by 39%, 54% and 17%, or with signs 39%, 54% and 17% (mark 30%); the sign is right in 1, 1 and 1 of 1 (mark 100%). That misses.", "Undoped oxides' soft modes at room temperature, in r²SCAN+rVV10, PBEsol and the LDA: 11 values are off by a mean 17%, 27% and 15%, or with signs −14%, −27% and −9% (mark 15%). That misses.", "Undoped oxides' lattice constants at room temperature, in r²SCAN+rVV10, PBEsol and the LDA: 12 values are off by a mean 0.2%, 0.3% and 1.2%, or with signs −0.2%, −0.3% and −1.2% (mark 0.5%). That passes.", "Undoped oxides' optical permittivity, which for the first method is PBEsol's on its structure, in r²SCAN+rVV10, PBEsol and the LDA: 7 values are off by a mean 15%, 16% and 15%, or with signs 15%, 16% and 15% (mark 10%). That misses.", "Undoped oxides' gaps, mostly optical ones, in HSE06, the dielectric-dependent hybrid, r²SCAN+rVV10, PBEsol and the LDA: 18 values are off by a mean 8%, 6%, 29%, 42% and 40%, or with signs −2.6%, 3.0%, −29%, −42% and −40% (mark 10%); 11 changes are off by 38%, 20%, 38%, 48% and 43% of their mean size (mark 50%); the sign is right in 10, 11, 10, 9 and 10 of 11 (mark 80%). That passes.", "A ferroelectric cell's permittivity is that of one frozen domain. So a dopant or strain that makes it more polar can lower it here, and yet raise it at room temperature, by bringing the Curie point nearer. No such permittivity has a check against measurements.", "A finer k-mesh moved a soft mode's force constant by up to 0.1 eV/Å² in rutile, anatase and SrTiO₃, which is about 3% of a permittivity of 100, and 30% of one of 1,000. Equivalent axes can differ by as much. Four cases were repeated whole on finer meshes, which moved their gaps by under 1%.", "In the first 63 repeats in Quantum ESPRESSO, with other potentials, PBEsol's 1/ε differed by a median 3%. Soft crystals differed more: KTaO₃'s permittivity was about 330 here and 2,500 there, and BaO's 109 and 75.", "A doped cell is one arrangement, and not an average over them. So the arrangement, and the cell's shape, can decide the sign of a change, and of a trend with the share.", "The learned potential slightly favours polar forms. Of the first 135 cells that were searched again from another seed, two ended lower, by 1 and 4 meV per formula unit. "], "doubts": ["Some of these results are doubtful; see the notes after them."], "static_permittivity_along_a_b_c": {"r²SCAN+rVV10": [53.6, 53.6, 80.9], "PBEsol": [63.9, 63.9, 117], "LDA": [52.2, 52.2, 81.9]}, "mean_static_permittivity": {"r²SCAN+rVV10": 62.7, "PBEsol": 81.4, "LDA": 62.1}, "principal_static_permittivities": {"r²SCAN+rVV10": [52.0, 54.7, 81.4], "PBEsol": [58.9, 68.6, 117], "LDA": [49.6, 54.7, 81.9]}, "optical_permittivity_along_a_b_c": {"PBEsol on the r²SCAN+rVV10 structure": [5.54, 5.54, 5.55], "PBEsol": [5.53, 5.53, 5.52], "LDA": [5.51, 5.51, 5.52]}, "along c (the most polarisable axis in PBEsol)": {"static_permittivity's_numerical_range": {"r²SCAN+rVV10": [75.7, 88.1], "PBEsol": [96.8, 213], "LDA": [72.9, 106]}, "permittivity_between_fields_of_±1_MV_per_cm": {"r²SCAN+rVV10": 75.3, "PBEsol": 105, "LDA": 76.9}, "polarisation_gained_in_each_field_uC_per_cm2": {"r²SCAN+rVV10": [6.74, 6.42], "PBEsol": [8.75, 9.68], "LDA": [6.68, 6.75]}, "energy_stored_in_each_field_J_per_cm3": {"r²SCAN+rVV10": [3.27, 3.07], "PBEsol": [4.14, 4.26], "LDA": [3.24, 3.25]}}, "soft_mode_along_a_b_c_per_cm": {"r²SCAN+rVV10": [165, 165, 68], "PBEsol": [150, 150, 42], "LDA": [161, 161, 49]}, "its_share_of_the_ions'_permittivity": {"r²SCAN+rVV10": [0.16, 0.16, 0.29], "PBEsol": [0.14, 0.14, 0.43], "LDA": [0.16, 0.16, 0.26]}, "the_cell's_lowest_and_highest_optical_vibration_per_cm": {"PBEsol": [42, 804]}, "gap_eV": {"r²SCAN+rVV10": 2.58, "PBEsol": 2.24, "LDA": 2.23, "HSE06": 3.72, "dielectric-dependent hybrid": 3.83}, "dielectric-dependent_hybrid's_share_of_exact_exchange": 0.18, "space_group": {"r²SCAN+rVV10": "Cc, whose arrangement is itself polar", "PBEsol": "Cc, barely polar", "LDA": "Cc, whose arrangement is itself polar"}, "a_b_c_A": {"r²SCAN+rVV10": [3.886, 3.886, 3.894], "PBEsol": [3.878, 3.878, 3.886], "LDA": [3.846, 3.846, 3.854]}, "angles_deg": {"r²SCAN+rVV10": [90.0, 90.0, 90.0], "PBEsol": [90.0, 90.0, 90.0], "LDA": [90.0, 90.0, 90.0]}, "volume_per_formula_unit_A3": {"r²SCAN+rVV10": 58.81, "PBEsol": 58.43, "LDA": 57.02}, "mean_polar_shift_of_Ti_along_a_b_c_A": {"r²SCAN+rVV10": [0.003, 0.003, -0.006], "PBEsol": [0.001, 0.001, -0.005], "LDA": [0.001, 0.001, -0.005]}, "polarisation_of_the_ions'_shifts_by_formal_charges_uC_per_cm2": {"r²SCAN+rVV10": 1.5, "PBEsol": 0.8, "LDA": 1.0}, "mean_angle_at_the_anions_that_join_octahedra_deg": {"r²SCAN+rVV10": 175.5, "PBEsol": 174.8, "LDA": 175.1}, "what_explains_them_in_r²SCAN+rVV10": {"by_element": {"Ba": {"mean_bond_A": 2.795, "shortest_bond_A": 2.722, "coordination": 11.9, "largest_shift_A": 0.05, "mean_PBEsol_born_charge_along_a_b_c_e": [2.9, 2.9, 2.91]}, "La": {"mean_bond_A": 2.692, "shortest_bond_A": 2.567, "coordination": 11.7, "largest_shift_A": 0.11, "mean_PBEsol_born_charge_along_a_b_c_e": [4.32, 4.32, 4.34]}, "Ti": {"mean_bond_A": 1.952, "shortest_bond_A": 1.934, "coordination": 6.0, "largest_shift_A": 0.02, "mean_PBEsol_born_charge_along_a_b_c_e": [6.19, 6.19, 6.21]}, "Al": {"mean_bond_A": 1.94, "shortest_bond_A": 1.915, "coordination": 6.0, "largest_shift_A": 0.02, "mean_PBEsol_born_charge_along_a_b_c_e": [3.46, 3.46, 3.43]}, "O": {"largest_shift_A": 0.12, "mean_PBEsol_born_charge_along_a_b_c_e": [-2.81, -2.81, -2.82]}}, "framework's_bonds": {"ideal": 48, "lost": 0, "new": 0}, "valence_edge": {"over_the_mean_potential_at_the_oxygen_cores_eV": 122.1, "elements'_shares": {"O": 0.97}}, "conduction_edge": {"over_the_mean_potential_at_the_oxygen_cores_eV": 124.67, "elements'_shares": {"Ti": 0.89, "O": 0.08}}}, "changes": {"from": "perovskite BaTiO₃, stress-free", "1000 over the mean static permittivity": {"r²SCAN+rVV10": -4.6, "PBEsol": -5.6, "LDA": 4.9, "methods_agree_on_the_sign": "no"}, "the permittivity between fields of ±1 MV/cm along the most polarisable axis": {"r²SCAN+rVV10": 21.9, "PBEsol": 38.6, "LDA": -182.1, "methods_agree_on_the_sign": "no"}, "the gap, in eV": {"r²SCAN+rVV10": -0.17, "PBEsol": -0.08, "LDA": 0.1, "HSE06": -0.15, "dielectric-dependent hybrid": -0.05, "methods_agree_on_the_sign": "no"}}, "r²SCAN+rVV10_structure": {"cell_A": [[7.773, -0.001, 0.001], [-0.001, 7.773, 0.001], [0.001, 0.001, 7.788]], "fractional_positions": {"Ba": "0.9966 0.9944 0.0001; 0.9944 0.9966 0.5001; 0.9961 0.5045 0.0002; 0.5045 0.9961 0.5002", "La": "0.9905 0.5101 0.4979; 0.5101 0.9905 0.9979; 0.5077 0.5071 0.9999; 0.5071 0.5077 0.4999", "Ti": "0.2516 0.2501 0.2493; 0.2501 0.2516 0.7493; 0.2498 0.7493 0.7496; 0.7493 0.2498 0.2496", "Al": "0.2519 0.7479 0.2500; 0.7479 0.2519 0.7500; 0.7487 0.7485 0.2500; 0.7485 0.7487 0.7500", "O": "0.2625 0.2524 0.0003; 0.9995 0.2578 0.2547; 0.2574 0.9990 0.2456; 0.2524 0.2625 0.5003; 0.9990 0.2574 0.7456; 0.2578 0.9995 0.7547; 0.2628 0.7484 0.0015; 0.9999 0.7401 0.2588; 0.2581 0.5012 0.2518; 0.2539 0.7357 0.4987; 0.9980 0.7419 0.7431; 0.2580 0.5005 0.7493; 0.7357 0.2539 0.9987; 0.5005 0.2580 0.2493; 0.7419 0.9980 0.2431; 0.7484 0.2628 0.5015; 0.5012 0.2581 0.7518; 0.7401 0.9999 0.7588; 0.7350 0.7469 0.0000; 0.5003 0.7417 0.2455; 0.7422 0.5022 0.2536; 0.7469 0.7350 0.5000; 0.5022 0.7422 0.7536; 0.7417 0.5003 0.7455"}}, "notes_on_the_results": {"doubts": ["In PBEsol a vibration that carries a dipole is so soft that the static permittivity along c (the most polarisable axis in PBEsol) is uncertain by more than 20%."]}, "run_times": ["a search with the learned potential PET-MAD, 3 runs (20 to 40 atoms): 81 to 239 s each on 16 vCPUs (AMD EPYC, Intel Xeon).", "PBEsol relaxation in VASP, 2 runs (40 atoms): 363 to 569 s each on 32 vCPUs (AMD EPYC).", "PBEsol forces on displaced atoms in VASP, 7 runs (40 atoms): 1,380 to 2,228 s each on 32 vCPUs (AMD EPYC, Intel Xeon).", "r²SCAN+rVV10 relaxation in VASP, 2 runs (40 atoms): 1,586 to 1,962 s each on 32 vCPUs (AMD EPYC).", "PBEsol permittivity and Born charges by perturbation theory in VASP, 2 runs (40 atoms): 1,820 to 2,417 s each on 32 vCPUs (AMD EPYC, Intel Xeon).", "r²SCAN+rVV10 forces on displaced atoms in VASP, 8 runs (40 atoms): 883 to 1,663 s each on 32 vCPUs (AMD EPYC, Intel Xeon).", "r²SCAN+rVV10 relaxation under constant forces in VASP, 2 runs (40 atoms): 1,301 to 1,473 s each on 32 vCPUs (AMD EPYC).", "r²SCAN+rVV10 levels on a fine mesh in VASP (40 atoms): 759 s on 32 vCPUs (AMD EPYC).", "PBEsol relaxation under constant forces in VASP, 2 runs (40 atoms): 597 to 653 s each on 32 vCPUs (AMD EPYC, Intel Xeon).", "PBEsol levels on a fine mesh in VASP, 2 runs (40 atoms): 764 to 899 s each on 32 vCPUs (AMD EPYC).", "LDA relaxation in VASP (40 atoms): 544 s on 32 vCPUs (AMD EPYC).", "LDA forces on displaced atoms in VASP, 2 runs (40 atoms): 189 to 1,451 s each on 32 vCPUs (AMD EPYC, Intel Xeon).", "LDA permittivity and Born charges by perturbation theory in VASP (40 atoms): 2,313 s on 32 vCPUs (AMD EPYC).", "LDA relaxation under constant forces in VASP, 2 runs (40 atoms): 573 to 720 s each on 32 vCPUs (AMD EPYC).", "LDA levels on a fine mesh in VASP (40 atoms): 1,262 s on 32 vCPUs (AMD EPYC).", "HSE06 single point in VASP, 3 runs (20 to 40 atoms): 255 to 960 s each on 32 vCPUs (AMD EPYC).", "dielectric-dependent hybrid single point in VASP (40 atoms): 586 s on 32 vCPUs (AMD EPYC).", "PBEsol relaxation in VASP, 8 runs (20 atoms): 97 to 380 s each on 16 vCPUs (AMD EPYC, Intel Xeon).", "PBEsol forces on displaced atoms in VASP, 4 runs (20 atoms): 767 to 889 s each on 16 vCPUs (AMD EPYC, Intel Xeon).", "r²SCAN+rVV10 relaxation in VASP, 2 runs (20 atoms): 628 to 671 s each on 16 vCPUs (AMD EPYC).", "PBEsol permittivity and Born charges by perturbation theory in VASP, 2 runs (20 atoms): 805 to 1,120 s each on 16 vCPUs (AMD EPYC, Intel Xeon).", "r²SCAN+rVV10 forces on displaced atoms in VASP, 4 runs (20 atoms): 537 to 859 s each on 16 vCPUs (AMD EPYC).", "LDA relaxation in VASP, 2 runs (20 atoms): 174 to 229 s each on 16 vCPUs (AMD EPYC, Intel Xeon).", "LDA forces on displaced atoms in VASP, 2 runs (20 atoms): 360 to 547 s each on 16 vCPUs (AMD EPYC).", "PBEsol levels on a fine mesh in VASP, 2 runs (20 atoms): 130 to 291 s each on 16 vCPUs (AMD EPYC)."]}